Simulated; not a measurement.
{"formula": "Nb6RuPd", "space_group": "I4/mmm", "property": "orbital make-up of the electronic states", "method": {"name": "r²SCAN, with Löwdin's projections of the states", "program": "our DFT code", "known_error": "In our tests on 61 crystals, our DFT code and VASP agreed within 0.05 eV on a centre and 1 point on a share nine times in ten, but another choice of orbitals often changes a share by 10 to 60% of itself, and typically moves a centre by 0.1 eV, or by 0.3 for an early metal's d and 0.7 for a metal's p."}, "notes": ["Our DFT code projects the states on free atoms' orbitals, made orthogonal by Löwdin's method, and our own script averages over energy, so counts and shares are approximate.", "A shell's centre is the mean energy of the middle 80% of its filled states, over all its element's atoms, and its marks are the means around their 10% and 90% points. Its count includes its share of the bonds, so a formally empty shell has one too.", "Energies are from the Fermi level, and states are counted down to −12 eV, or −17 for Nb 4d. A shell may have gaps between its marks, so its centre is a mean and needn't be a level. Weight in a distant band can pull a mark far out, and the centre too.", "Densities of states are of both spins, and are converged to about 5%, except beside narrow peaks and in dips. Those at the Fermi level are averaged over about 0.1 eV, so beside a steep edge they take in its tail.", "The rest of the states lies in shells that aren't named, such as most elements' outer s, or in no orbital, as between the atoms. Most metals' empty p shells aren't projected on, so their neighbours' counts and shares take in part of that weight."], "structure": {"cell": {"a": 4.608, "c": 12.863}, "sites": [["Nb", "4e", 0, 0, 0.2495], ["Nb", "8g", 0, 0.5, 0.1245], ["Ru", "2a", 0, 0, 0], ["Pd", "2b", 0, 0, 0.5]], "relaxed_in": "r²SCAN", "starting_structure": "a calculated one from the Alexandria database"}, "values": {"filled_shells": {"Nb 4d": {"electrons_per_atom": 4.2, "centre_eV": -2.21, "lower_mark_eV": -4.3, "upper_mark_eV": -0.6}, "Ru 4d": {"electrons_per_atom": 7.3, "centre_eV": -2.82, "lower_mark_eV": -4.4, "upper_mark_eV": -1.1}, "Pd 4d": {"electrons_per_atom": 9.1, "centre_eV": -4.15, "lower_mark_eV": -4.9, "upper_mark_eV": -1.9}}, "states_at_the_fermi_level_per_eV_per_atom": 0.86, "mean_states_per_eV_per_atom_in_ranges_from_the_fermi_level": {"−1.5 to 0 eV": 0.98, "−0.3 to 0 eV": 0.69, "0 to 0.3 eV": 1.03, "0 to 1.5 eV": 1.01}, "shares_at_the_fermi_level_percent": {"Nb 4d": 77, "Ru 4d": 7, "Pd 4d": 6, "the rest": 10}, "states_at_the_fermi_level_per_eV_per_atom_of_its_element": {"Nb 4d": 0.88, "Ru 4d": 0.5, "Pd 4d": 0.41}}, "ground_state": {"method": "r²SCAN", "program": "our DFT code", "energy_above_hull_meV_per_atom": 76, "magnetic_order": "none"}, "notes_on_the_results": {"notes": ["Within 1.5 eV of the Fermi level the density of states, per eV and atom and averaged over about 0.1 eV, is highest (1.47) at −1.25 eV. It stays above half of that from −2.23 to −0.53 eV, which reaches beyond those 1.5 eV. Within 1.5 eV of the Fermi level it is lowest (0.50) at −0.35 eV."]}, "run_times": {"this_property": ["Our DFT code, r²SCAN single point with density of states (8 atoms, 8×8×8 k-mesh, 15×15×15 k-mesh for the density of states): 17 s on 16 vCPUs (Intel Xeon)."]}}